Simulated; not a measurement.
{"formula": "Cs2CdO2", "space_group": "C2/m", "property": "relaxed structure and formation energy", "method": {"name": "r²SCAN+rVV10", "program": "dft"}, "notes": ["A learned potential took the relaxation's first steps, and DFT finished it. No distortion of lower symmetry was looked for, except any that an order of spins or orbitals brings, so the crystal may be unstable against one.", "The hull is built from a list of measured and predicted phases of these elements, in the same method. Most of those were relaxed by a learned potential and then loosely by DFT, which in a few left the potential's cell as it was.", "A label such as Cs1 counts that element's sites, in the structure's order.", "The formation energy is relative to bcc Cs, hcp Cd and O₂ molecules.", "The gap of an oxide of Zn, Cd, In or tetravalent Sn in r²SCAN+rVV10 is often half the real one."], "values": {"formation_energy_eV_per_atom": -1.266, "energy_above_hull_meV_per_atom": 37, "cohesive_energy_eV_per_atom": 2.98, "band_gap_eV": 1.84, "gap_is_direct": false, "least_direct_gap_eV": 1.95, "density_g_per_cm3": 5.19, "volume_Å3_per_atom": 26.23, "magnetic_order": "none", "dimensions_of_bonding": 3, "is_polar": false, "nearest_neighbours_Å": {"Cd–O": 2.01, "Cs–O": 2.83}, "neighbours": {"Cs1": "4 O (1 at 2.83, 1 at 2.87 and 2 at 3.12 Å) [CsO₄, with angles of 94, 97 and 162°]", "Cs2": "5 O (1 at 2.88, 3 at 3.09 and 1 at 3.19 Å) [distorted CsO₅ square pyramid]", "Cd": "3 O (1 at 2.01, 1 at 2.06 and 1 at 2.30 Å, the nearest two 160° apart) [CdO₃, flat, with angles of 89, 111 and 160°]", "O1": "1 Cd at 2.01 Å and 5 Cs (1 at 2.83, 1 at 2.87 and 3 at 3.09 Å)", "O2": "2 Cd at 2.06 and 2.30 Å (91° apart) and 4 Cs (1 at 2.88, 2 at 3.12 and 1 at 3.19 Å)"}, "shortest_distances_of_other_pairs_Å": {"Cd–Cd": 3.12, "Cs–Cd": 3.63, "Cs–Cs": 3.77}, "lowest_mixture_of_other_formulas": [{"formula": "Cs4Cd3O5", "space_group": "P-1", "share_of_atoms": 0.6, "formation_energy_eV_per_atom": -1.3, "structure_is_by_analogy": true}, {"formula": "Cs4CdO3", "space_group": "P-1", "share_of_atoms": 0.4, "formation_energy_eV_per_atom": -1.278, "structure_is_by_analogy": true}], "energy_above_that_mixture_meV_per_atom": 25}, "structure": {"cell": {"a": 12.721, "b": 6.159, "c": 7.754, "beta": 120.31}, "sites": [["Cs", "4i", 0.0178, 0, 0.2565], ["Cs", "4i", 0.328, 0, 0.8966], ["Cd", "4i", 0.3582, 0, 0.3882], ["O", "4i", 0.1941, 0, 0.1364], ["O", "4i", 0.4881, 0, 0.6866]], "relaxed_in": "r²SCAN+rVV10", "before_relaxation": {"source": "a calculated one from the Open Quantum Materials Database", "space_group": "C2/m", "cell": {"a": 12.836, "b": 6.208, "c": 7.911, "beta": 120.86}, "sites": [["Cs", "4i", 0.0236, 0, 0.2612], ["Cs", "4i", 0.328, 0, 0.9018], ["Cd", "4i", 0.3581, 0, 0.3824], ["O", "4i", 0.1917, 0, 0.1296], ["O", "4i", 0.4849, 0, 0.6848]]}}, "notes_on_the_results": {"notes": ["Through its 3 O, Cd shares an edge with 1 Cd. That count leaves out Cs.", "The crystal lies 37 meV per atom above another structure of this formula, one built by analogy with a form of Rb₂CdO₂, in space group Pbcn. That structure has a formation energy of −1.303 eV per atom and 23.4 Å³ per atom, and is listed with 20 atoms in its primitive cell. On its own mesh of k-points, that structure's gap is 2.2 eV in r²SCAN+rVV10.", "The relaxed crystal is itself among the listed phases, one from OQMD.", "No moments survive from a start with parallel spins.", "The band gap is indirect, from a point near k = (0.66, 0.06, −0.23) to Γ. The least direct gap lies at Γ. Here k is in the reciprocal axes of the conventional cell."], "on_the_method": {"known_error": "On compounds with a large volume per atom in our tests, it missed measured formation enthalpies by 0.06 eV per atom and volumes by 1.7% on average. Its competing phases and elements may have used any of our builds. Put on one zero, their energies agreed within 0.13 meV per atom in nine of ten, but about one magnetic run in fifty ended in another state."}}, "run_times": {"relaxation_and_ground_state": ["The learned potential PET-MAD, first guess at the structure, which DFT may not use (10 atoms): 15 s on 4 vCPUs (Intel Xeon).", "r²SCAN+rVV10 single point, 2 runs (10 atoms): 16 s (36 k-points, spin-polarised) and 37 s (144 k-points) on 4 vCPUs.", "r²SCAN+rVV10 relaxation (10 atoms, 36 k-points, 6 steps): 9 s on 16 vCPUs (AMD EPYC).", "r²SCAN+rVV10 single point with band energies (10 atoms, 36 k-points, bands at 80 k-points): 6 s on 16 vCPUs (AMD EPYC).", "r²SCAN+rVV10 single point with band energies, 2 runs (10 atoms, 36 k-points): 14 s (bands at 20 k-points) and 14 s (bands at 15 k-points) on 4 vCPUs (Intel Xeon).", "Together these used 10 vCPU-minutes."]}}